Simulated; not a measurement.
{"material": "amorphous Si₅₅Al₄₅ oxynitride with 42% N", "family": "silicate glasses and oxynitrides", "design": {"base": "Si", "second": "Al", "second_percent": 45, "third": null, "third_percent": 0, "fourth": null, "fourth_percent": 0, "nitrogen": 42}, "nominal_atomic_percent": {"Al": 18.24, "N": 24.97, "O": 34.49, "Si": 22.29}, "method": "One cell of this glass, which learned potentials quenched from the melt and DFT then relaxed. One cell's values scatter about the glass's. Springs kept the hot anions from pairing. So fast a quench leaves more disorder than a real glass has, and the composition may really crystallise or unmix. VASP then calculated the cells in r²SCAN+rVV10 at one k-point, without spin. A cell counts as relaxed if no force is over 0.15 eV/Å. A learned potential proposes how the ions follow a strain or a field, and directions in which it slides are pinned. That can leave one cell's modulus a fifth too high. The moduli are Voigt's averages, an upper bound. Neighbours are counted within 1.32 times the cation's usual distance to its three nearest anions, and their means are over the cations. The mean bond length averages each kind of bond's median. The formation energy is from the elements' crystals and molecules, whose runs had their own cutoff and k-meshes, with no correction. The electrons' responses are plain r²SCAN's. The spectrum is of independent electrons on a finer mesh, with the empty bands raised by HSE06's shift. Tauc's line is fitted where α is 30,000 to 200,000 per cm, and no gap is given where it ends well below the cells' lowest transitions. The index is at 633 nm, from ε∞ in a finite field, with that spectrum's dispersion.", "check_against_measurements": {"summary": "Against measurements on dense films and bulk glasses of oxides and oxynitrides, this method's mean error, and its root-mean-square error in a change, were: density 1% low and 5% (45 cases); Young's modulus 18% low and 21% (29 cases); index 1% high and 3% (34 cases); dielectric constant κ 3% low and 37% (76 cases); Tauc gap 13% low and 23% (31 cases, and 1 with no value). Over amorphous materials of all sorts, they were 1% high and 2% for 50 bond lengths, and 1% high and 13% for 53 coordination numbers. No formation energy or thermal conductivity was compared.", "properties": {"density": {"bar": "met", "least_change_taken_as_resolved": "12%"}, "Young's modulus": {"bar": "missed, with an error in a change of 21% (23% among films), against a bar of 11% and 64% for predicting no change", "least_change_taken_as_resolved": "26%"}, "refractive index": {"bar": "missed, with an error in a change of 4.1% among films, against a bar of 3.5% and 19% for predicting no change", "least_change_taken_as_resolved": "7%"}, "dielectric constant κ": {"bar": "missed, with an error in a change of 37% (45% among films), against a bar of 15% and 90% for predicting no change", "least_change_taken_as_resolved": "45%"}, "Tauc gap": {"bar": "missed, with an error in a change of 23%, against a bar of 9% and 39% for predicting no change", "least_change_taken_as_resolved": "26%"}, "mean bond length": {"bar": "missed, with an error in a change of 2.7% among films, against a bar of 2% and 22% for predicting no change", "least_change_taken_as_resolved": "4%"}, "mean coordination number": {"bar": "missed, with an error in a change of 13% (15% among films), against a bar of 10% and 69% for predicting no change", "least_change_taken_as_resolved": "17%"}}}, "atoms_in_the_cell": {"Al": 18, "N": 26, "O": 34, "Si": 23}, "density_g_per_cm3": 2.994, "youngs_modulus_gpa": 171.185, "mean_coordination": 4.122, "mean_bond_length_angstrom": 1.756, "formation_energy_ev_per_atom": -2.175, "bulk_modulus_gpa": 127.073, "shear_modulus_gpa": 67.106, "failures": [], "structure_from_the_learned_potential": {"cubic_cell_side_angstrom": 10.431, "positions_angstrom": {"Al": [[3.491, 4.293, 7.932], [6.993, 5.586, 5.128], [8.428, 0.078, 6.994], [9.733, 5.165, 10.241], [3.529, 9.488, 6.487], [6.672, 1.211, 3.554], [4.897, 8.478, 3.506], [1.223, 3.109, 8.612], [0.055, 2.523, 2.066], [7.717, 4.112, 2.265], [2.389, 9.27, 0.294], [10.203, 2.14, 4.749], [9.95, 5.234, 3.763], [10.224, 10.074, 0.574], [3.481, 6.941, 9.562], [3.674, 1.543, 9.16], [3.68, 6.821, 1.663], [4.95, 10.038, 1.101]], "N": [[7.645, 6.452, 6.726], [5.222, 1.465, 4.978], [2.756, 0.717, 3.201], [3.397, 0.502, 0.39], [1.598, 4.496, 7.407], [5.928, 9.681, 10.003], [5.198, 5.934, 5.611], [7.529, 3.784, 8.028], [5.434, 0.099, 2.757], [1.711, 9.789, 6.82], [2.241, 7.389, 0.579], [4.388, 0.285, 7.685], [9.727, 6.807, 0.716], [1.096, 5.064, 0.056], [4.044, 5.938, 8.184], [6.771, 1.568, 7.247], [9.067, 3.808, 0.952], [1.755, 2.674, 1.409], [3.057, 7.683, 6.231], [3.485, 4.946, 1.397], [7.937, 9.112, 8.263], [6.258, 4.626, 1.228], [0.041, 5.048, 5.52], [5.528, 8.217, 7.347], [8.079, 9.108, 5.809], [8.604, 9.313, 0.647]], "O": [[7.203, 3.871, 5.407], [9.878, 1.349, 0.799], [2.873, 3.4, 9.49], [7.333, 2.578, 2.845], [1.071, 9.662, 1.762], [8.898, 1.91, 5.926], [7.959, 0.076, 3.691], [1.873, 1.454, 8.469], [3.584, 8.705, 9.208], [0.952, 9.768, 9.648], [7.122, 7.211, 1.319], [10.05, 3.422, 3.507], [10.038, 3.01, 9.13], [7.298, 6.005, 9.491], [8.912, 8.158, 3.094], [1.28, 2.538, 5.523], [0.769, 5.979, 2.73], [2.755, 4.755, 4.892], [4.91, 6.77, 0.21], [4.18, 2.854, 7.169], [4.173, 8.587, 1.833], [7.777, 1.714, 9.81], [4.079, 9.528, 4.776], [1.222, 8.935, 4.407], [4.403, 2.49, 1.843], [8.149, 5.396, 3.561], [0.163, 0.956, 3.47], [9.573, 5.547, 8.34], [5.275, 2.341, 9.461], [6.506, 8.058, 3.992], [3.968, 6.809, 3.437], [0.451, 7.326, 6.806], [9.888, 0.513, 7.873], [4.998, 4.378, 3.548]], "Si": [[8.627, 7.802, 1.517], [0.262, 5.729, 7.052], [6.708, 2.431, 8.799], [1.494, 4.116, 5.682], [3.027, 1.595, 1.714], [7.299, 8.139, 6.991], [4.29, 0.521, 3.936], [0.971, 0.09, 8.108], [4.146, 5.455, 4.407], [7.855, 5.462, 8.061], [5.105, 1.569, 6.646], [1.307, 10.194, 3.344], [7.551, 9.409, 9.817], [9.098, 2.488, 10.332], [6.369, 6.085, 0.423], [0.899, 6.425, 1.151], [4.823, 4.062, 1.949], [5.02, 9.334, 8.589], [7.693, 2.885, 6.51], [4.442, 6.88, 6.815], [2.303, 4.073, 0.615], [7.869, 8.975, 4.128], [1.5, 8.311, 5.993]]}}, "structure_relaxed_by_dft": {"cubic_cell_side_angstrom": 10.42, "positions_angstrom": {"Al": [[3.482, 4.286, 7.927], [6.988, 5.583, 5.12], [8.428, 0.08, 6.983], [9.711, 5.157, 10.222], [3.54, 9.457, 6.476], [6.672, 1.203, 3.548], [4.917, 8.485, 3.481], [1.217, 3.097, 8.598], [0.056, 2.507, 2.073], [7.706, 4.104, 2.263], [2.404, 9.252, 0.296], [10.179, 2.137, 4.738], [9.939, 5.241, 3.754], [10.227, 10.061, 0.568], [3.472, 6.93, 9.554], [3.665, 1.547, 9.15], [3.671, 6.817, 1.663], [4.943, 10.038, 1.104]], "N": [[7.639, 6.449, 6.717], [5.223, 1.468, 4.973], [2.757, 0.709, 3.199], [3.392, 0.504, 0.393], [1.592, 4.493, 7.398], [5.916, 9.671, 10.002], [5.193, 5.917, 5.613], [7.516, 3.778, 8.029], [5.435, 0.073, 2.77], [1.723, 9.777, 6.82], [2.236, 7.379, 0.57], [4.383, 0.287, 7.682], [9.709, 6.799, 0.705], [1.087, 5.061, 0.051], [4.04, 5.929, 8.182], [6.762, 1.56, 7.241], [9.044, 3.802, 0.941], [1.75, 2.674, 1.415], [3.045, 7.662, 6.215], [3.478, 4.945, 1.402], [7.911, 9.121, 8.254], [6.249, 4.624, 1.223], [0.042, 5.056, 5.508], [5.513, 8.214, 7.329], [8.099, 9.093, 5.804], [8.6, 9.309, 0.645]], "O": [[7.211, 3.867, 5.404], [9.871, 1.343, 0.802], [2.868, 3.392, 9.486], [7.312, 2.572, 2.835], [1.077, 9.646, 1.76], [8.885, 1.893, 5.922], [7.97, 0.082, 3.686], [1.879, 1.452, 8.456], [3.581, 8.697, 9.205], [0.965, 9.755, 9.638], [7.111, 7.219, 1.316], [10.029, 3.425, 3.498], [10.024, 2.993, 9.111], [7.289, 6.011, 9.481], [8.92, 8.147, 3.091], [1.267, 2.54, 5.513], [0.769, 5.982, 2.725], [2.75, 4.751, 4.868], [4.9, 6.767, 0.211], [4.163, 2.851, 7.161], [4.149, 8.588, 1.821], [7.772, 1.684, 9.793], [4.086, 9.507, 4.768], [1.2, 8.934, 4.413], [4.399, 2.484, 1.844], [8.137, 5.39, 3.554], [0.166, 0.962, 3.456], [9.556, 5.534, 8.331], [5.265, 2.341, 9.458], [6.514, 8.045, 3.992], [3.99, 6.805, 3.427], [0.434, 7.329, 6.818], [9.878, 0.507, 7.872], [5.002, 4.37, 3.546]], "Si": [[8.62, 7.8, 1.512], [0.256, 5.726, 7.045], [6.699, 2.424, 8.794], [1.493, 4.119, 5.671], [3.018, 1.596, 1.715], [7.295, 8.137, 6.979], [4.288, 0.518, 3.942], [0.976, 0.089, 8.1], [4.15, 5.451, 4.401], [7.836, 5.46, 8.05], [5.093, 1.568, 6.641], [1.307, 10.179, 3.342], [7.542, 9.421, 9.809], [9.086, 2.479, 10.319], [6.359, 6.085, 0.425], [0.893, 6.424, 1.141], [4.82, 4.059, 1.947], [5.018, 9.326, 8.582], [7.683, 2.877, 6.511], [4.431, 6.865, 6.806], [2.296, 4.073, 0.615], [7.88, 8.965, 4.128], [1.494, 8.304, 5.999]]}}, "run_times": ["melt and quench on the learned potential PET-MAD-S 1.6 (with VASP's single points, to correct its pressure), 6 runs (99 to 101 atoms): 5,156 to 11,099 s each on 4 vCPUs (AMD EPYC).", "r²SCAN+rVV10 relaxation in VASP, 6 runs (99 to 101 atoms): 136 to 396 s each on 16 vCPUs (AMD EPYC, Intel Xeon).", "r²SCAN response to a field in VASP, 4 runs (99 to 101 atoms): 322 to 1,270 s each on 16 vCPUs (AMD EPYC, Intel Xeon).", "r²SCAN+rVV10 force constants in VASP, 4 runs (99 to 101 atoms): 338 to 612 s each on 16 vCPUs (AMD EPYC, Intel Xeon).", "r²SCAN+rVV10 elastic constants in VASP, 6 runs (99 to 101 atoms): 487 to 951 s each on 16 vCPUs (AMD EPYC, Intel Xeon).", "HSE06 levels in VASP, 4 runs (99 to 101 atoms): 89 to 156 s each on 16 vCPUs (AMD EPYC).", "r²SCAN optical spectrum in VASP, 4 runs (99 to 101 atoms): 279 to 694 s each on 16 vCPUs (AMD EPYC, Intel Xeon)."]}